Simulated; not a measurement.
{"formula": "CaAl4O7", "space_group": "Pmn2_1", "property": "second-order optical susceptibility", "method": {"name": "r²SCAN perturbation theory to third order, for the electrons at low frequency with the ions held", "program": "The DFT code, with our own scripts for the figures over directions", "known_error": "In our tests on 17 crystals with gaps over 1.5 eV in r²SCAN, a main entry was typically 15% from the one measured with infrared light and at worst 3 times it, in NaNO₂, and small entries were far rougher."}, "notes": ["The response has local fields but no excitons, and keeps r²SCAN's own gap, which is about 4.6 eV on its k-mesh, though a mesh can miss the band edges.", "d is half of χ⁽²⁾, in Voigt's notation with x, y and z along a, b and c. Symmetry, and Kleinman's at low frequency, gives the entries that aren't listed, and all change sign in the inverted crystal.", "A powder's d is Kurtz and Perry's root mean square over orientations, which ignores phase matching. The largest d is a size, without its sign.", "Miller's ratio is the powder's d over the cube of the mean linear susceptibility.", "The remaining notes are on the crystal's structure and ground state.", "The gap in r²SCAN is typically 20 to 30% too narrow, by our tests."], "caution": "The crystal's structure or ground state is in some doubt; see the notes after the results.", "structure": {"cell": {"a": 12.684, "b": 5.12, "c": 4.906}, "sites": [["Ca", "2a", 0, 0.1583, 0], ["Al", "4b", 0.1191, 0.6723, 0.3609], ["Al", "4b", 0.2487, 0.1747, 0.3476], ["O", "2a", 0, 0.7952, 0.2428], ["O", "4b", 0.1323, 0.3427, 0.2716], ["O", "4b", 0.1339, 0.7286, 0.706], ["O", "4b", 0.2233, 0.8588, 0.2026]], "relaxed_in": "r²SCAN", "starting_structure": "a calculated one from the Alexandria database"}, "values": {"powder_d_pm_per_V": 0.48, "largest_d_with_pump_and_harmonic_polarised_alike_pm_per_V": 1.17, "light_polarised_for_that_d": "along c", "d_pm_per_V": {"d33": -1.17, "d32": 0.19, "d31": 0.07}, "refractive_indices_for_light_polarised": {"along a": 1.616, "along b": 1.63, "along c": 1.609}, "miller_ratio_pm_per_V": 0.112}, "measured": ["Measured on CaAl4O7 (C2/c): refractive index 1.64 (single crystal, approximate, 0.4% Nd)."], "ground_state": {"method": "r²SCAN", "program": "dft", "energy_above_hull_meV_per_atom": 113, "magnetic_order": "none"}, "notes_on_the_results": {"notes": ["The remaining notes are on the crystal's structure and ground state.", "In a separate calculation of its elastic constants at 0 K, a strain lowered the structure's energy, so it came out mechanically unstable. These values are for it undistorted.", "Another structure of this formula, a measured one (COD 3500014) in space group C2/c, lies 110 meV per atom below the crystal."]}, "run_times": {"this_property": ["r²SCAN DFPT Raman tensors and χ⁽²⁾ with their ground state (24 atoms, 24 k-points, 50-point k-mesh for the density and further k-points of its own for the field's response): 41 s on 16 vCPUs (AMD EPYC)."]}}